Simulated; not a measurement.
{"formula": "CaNiO(AsO4)", "space_group": "P2_12_12_1", "property": "electric field gradients and quadrupole couplings", "method": {"name": "r²SCAN+U (U = 2.4 eV on Ni)", "program": "our DFT code", "known_error": "In our tests on 74 crystals, none a known magnet or with a U, 83 quadrupole couplings lay typically 10% from the measured ones, but small ones can be far off, and in four salts with nearly degenerate d orbitals Fe's Mössbauer splittings were mostly 1.6 to 3 times too large."}, "notes": ["The gradients are for atoms at rest. Vzz is the tensor's principal value of largest size. A coupling is the size of eQVzz/h, for the isotope's tabulated quadrupole moment Q (Stone, IAEA, INDC(NDS)-0833, 2021). A site's number counts its element's sites in the structure's order.", "The gradient at Ni is less sure than the known error says. In our repeats of gradients over 0.3 × 10²¹ V/m² that passed our other checks, our DFT code's and VASP's sizes differed by over a quarter at 17 of 48 sites of Ni and 12 of 44 of Ir, against 4% of all others.", "The gradients are those of the magnetic state, whose order, uneven filling of the orbitals or slight distortion can give a site a gradient or an asymmetry that the structure's symmetry forbids. Where it makes a site's atoms differ, the largest is given. An NQR line leaves out the hyperfine field of that order, which would split it.", "The remaining notes are on the crystal's structure and ground state.", "In our tests on oxides, the gap in r²SCAN with a U missed measured ones by 0.5 eV on average, and was about as often too wide as too narrow.", "r²SCAN+U can choose the wrong magnetic order, or give one to a crystal that really has none."], "caution": "Some of these results are doubtful; see the notes after them.", "structure": {"cell": {"a": 5.77, "b": 7.459, "c": 8.757}, "sites": [["Ca", "4a", 0.0275, 0.1617, 0.1639], ["Ni", "4a", 0.2465, 0.2545, 0.5034], ["As", "4a", 0.0159, 0.5962, 0.7025], ["O", "4a", 0.0016, 0.1274, 0.4232], ["O", "4a", 0.0092, 0.9123, 0.9132], ["O", "4a", 0.0772, 0.7648, 0.5825], ["O", "4a", 0.2429, 0.1209, 0.7072], ["O", "4a", 0.2467, 0.4157, 0.317]], "relaxed_in": "r²SCAN+U (U = 2.4 eV on Ni)", "starting_structure": "a calculated one from the Alexandria database"}, "values": {"sites": {"Ca": {"Vzz_1e21_V_per_m2": -4.15, "asymmetry": 0.36, "isotope": "43Ca", "quadrupole_coupling_size_MHz": 4.1, "highest_NQR_line_MHz": 0.867}, "Ni": {"Vzz_1e21_V_per_m2": -2.96, "asymmetry": 0.57, "isotope": "61Ni", "quadrupole_coupling_size_MHz": 11.6, "highest_NQR_line_MHz": 6.1}, "As": {"Vzz_1e21_V_per_m2": 5.27, "asymmetry": 0.96, "Vzz_axis": "at 75° to its shortest bond (to O)", "isotope": "75As", "quadrupole_coupling_size_MHz": 39.6, "highest_NQR_line_MHz": 22.7}, "O1": {"Vzz_1e21_V_per_m2": -14.3, "asymmetry": 0.29, "isotope": "17O", "quadrupole_coupling_size_MHz": 8.87, "highest_NQR_line_MHz": 2.62}, "O2": {"Vzz_1e21_V_per_m2": 12.8, "asymmetry": 0.54, "isotope": "17O", "quadrupole_coupling_size_MHz": 7.92, "highest_NQR_line_MHz": 2.26}, "O3": {"Vzz_1e21_V_per_m2": 12.4, "asymmetry": 0.05, "isotope": "17O", "quadrupole_coupling_size_MHz": 7.68, "highest_NQR_line_MHz": 2.3}, "O4": {"Vzz_1e21_V_per_m2": 12.8, "asymmetry": 0.41, "isotope": "17O", "quadrupole_coupling_size_MHz": 7.94, "highest_NQR_line_MHz": 2.31}, "O5": {"Vzz_1e21_V_per_m2": 12.4, "asymmetry": 0.64, "isotope": "17O", "quadrupole_coupling_size_MHz": 7.71, "highest_NQR_line_MHz": 2.16}}}, "ground_state": {"method": "r²SCAN+U", "program": "our DFT code", "energy_above_hull_meV_per_atom": 55, "magnetic_order": "ferromagnetic"}, "notes_on_the_results": {"notes": ["By Löwdin's projections, As's p orbital along the axis of Vzz holds 0.66 electrons, and the two across it 0.67 each on average. These counts move charge from anions to cations, so they compare only between sites with like neighbours, and to about 0.03 electron. In our tests an imbalance of under 0.2 electron followed the gradient poorly.", "Where the asymmetry is near 1, Vzz's sign and axis say little.", "The remaining notes are on the crystal's structure and ground state.", "The electrons with a U may settle in several states, and this is the lowest that a search found in this cell."]}, "run_times": {"this_property": ["Our DFT code, r²SCAN+U single point with electric field gradients (32 atoms, 128 k-points, spin-polarised): 2.5 min on 16 vCPUs (AMD EPYC).", "Our DFT code, r²SCAN+U single point (32 atoms, 128 k-points, spin-polarised): 2.9 min on 16 vCPUs (AMD EPYC).", "Together these used 87 vCPU-minutes."]}}